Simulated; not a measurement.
{"formula": "LaNi4Sn2", "space_group": "I4/mcm", "property": "Mössbauer parameters", "of": {"nucleus": "119Sn"}, "method": {"name": "r²SCAN", "program": "dft", "known_error": "In our tests its isomer shifts missed 27 measured ones by 0.12 mm/s on average, and its splittings were typically a quarter off, and too large for tin(II)."}, "notes": ["The parameters are for atoms at rest. Velocities are for the γ ray of 23.87 keV. The splitting has the sign of eQVzz, for the excited level's tabulated quadrupole moment Q of −132 mb (Stone, IAEA, INDC(NDS)-0833, 2021).", "The isomer shift is against CaSnO₃ or SnO₂, from the density at the nucleus by a straight line that is fitted to the measured shifts of 27 sites. How well it ranks similar crystals hasn't been tested.", "Spin–orbit coupling is left out, which can move the gradients at and beside Sn. In our tests it moved some heavy elements' by next to nothing, and Bi's in Bi₂Se₃ by over half."], "values": {"sites": {"Sn": {"isomer_shift_mm_per_s": 1.48, "quadrupole_splitting_mm_per_s": -0.7, "Vzz_1e21_V_per_m2": 8.42, "asymmetry": 0.2, "Vzz_axis": "at right angles to c"}}}, "structure": {"cell": {"a": 7.711, "c": 7.883}, "sites": [["La", "4a", 0, 0, 0.25], ["Ni", "16l", 0.1341, 0.6341, 0.1615], ["Sn", "8h", 0.338, 0.838, 0]], "relaxed_in": "r²SCAN", "starting_structure": "a calculated one from the Materials Project"}, "ground_state": {"method": "r²SCAN", "program": "dft", "energy_above_hull_meV_per_atom": 8, "magnetic_order": "none"}, "notes_on_the_results": {"notes": ["By Löwdin's projections, Sn's valence shell holds 1.40 s and 3.12 p electrons, of which the p orbital along the axis of Vzz holds 0.99 electrons, and the two across it 1.07 each on average. These counts move charge from anions to cations, so they compare only between sites with like neighbours, and to about 0.03 electron. In our tests an imbalance of under 0.2 electron followed the gradient poorly. In a few test crystals an s electron was worth about +3.6 mm/s of shift, and a p electron −0.4."]}, "run_times": {"this_property": ["r²SCAN single point with electric field gradients (14 atoms, 864 k-points): 18 s on 16 vCPUs (AMD EPYC).", "r²SCAN single point with electric field gradients (14 atoms, 8×8×8 k-mesh): 37 s on 4 vCPUs (AMD EPYC).", "r²SCAN single point (14 atoms, 8×8×8 k-mesh): 49 s on 4 vCPUs (AMD EPYC).", "Together these used 11 vCPU-minutes."]}}